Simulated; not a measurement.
{"formula": "SrLa2O4", "space_group": "Fd-3m", "property": "point defect", "of": {"defect": "Sr vacancy"}, "method": {"name": "r²SCAN supercell at one k-point, searched from several starting structures in PBEsol, corrected for its size, and set against HSE06's band edges", "program": "VASP 6.6.1, with our DFT code for the band edges and the permittivity, and pydefect 0.10.1 for the correction"}, "notes": ["Only the nearest neighbours are listed, so longer bonds may be left out.", "The remaining notes are on the crystal's structure and ground state.", "The gap in r²SCAN is typically 20 to 30% too narrow, by our tests."], "caution": "Some of these results are doubtful; see the notes after them.", "values": {"stable_charges": null, "transition_levels": null, "formation_energy_with_fermi_level_at_valence_band_top_eV": null, "formation_energy_with_fermi_level_in_mid_gap_eV": null}, "structure": {"origin_choice": 2, "cell": {"a": 10.321}, "sites": [["Sr", "8a", 0.125, 0.125, 0.125], ["La", "16d", 0.5, 0.5, 0.5], ["O", "32e", 0.264, 0.264, 0.264]], "relaxed_in": "r²SCAN", "starting_structure": "a calculated one from the Materials Project"}, "ground_state": {"method": "r²SCAN", "program": "our DFT code", "energy_above_hull_meV_per_atom": 72, "magnetic_order": "none"}, "notes_on_the_results": {"notes": ["Charges from +4 to −2 were calculated, in a supercell of 56 atoms whose images lie 10.3 Å apart. There, at one mean-value k-point, away from Γ, VASP relaxed 27 defect structures with PBEsol, and then, with r²SCAN, the best at each charge that the defect held. A relaxation stops, often at its first step in the second functional, once it is predicted to gain under 4 meV more in the first or 8 meV in the second, and that gain is counted. One that runs out of steps may have up to 50 meV left. The size correction (after Kumagai and Oba) uses a static permittivity of 16.8.", "The band edges are HSE06's, by our DFT code, 5.1 eV apart. Aligned by the mean electrostatic potential, HSE06's valence-band top lies 0.67 eV below r²SCAN's, and its conduction-band bottom 0.19 eV above r²SCAN's, whose gap is 4.28 eV with the supercell's settings. Unless it is said below, a deep level stays put while those edges move, so its depth changes by that edge's shift.", "The defect's levels aren't settled, since at a charge of +2 a run didn't finish or didn't settle.", "The study goes on without counting those runs of the defect, so none of the numbers below is settled. As the Fermi level rises through the gap, the defect's charge goes from +3 to +1, then −1, then −2. (+3/+1) lies 0.78 eV above the valence-band top and 4.36 eV below the conduction-band bottom. It takes more than one electron at once (negative U), and there the charge +2 lies 0.35 eV higher. (+1/−1) lies 1.05 eV above the valence-band top and 4.09 eV below the conduction-band bottom. It takes more than one electron at once (negative U), and there the charge 0 lies 0.14 eV higher. (−1/−2) lies 1.33 eV above the valence-band top and 3.81 eV below the conduction-band bottom: its hole traps itself on a single O (one with 3 La neighbours). That comes from the closed shell's own orbital, counted from the band edge, which avoids the self-interaction that spreads such a carrier. This level moves with that edge, so HSE06's shift is no part of its depth.", "At a charge of −2, its 4 nearest O (at first 2.48 Å away) move about 0.25 Å outwards. At a charge of +1, with one unpaired electron and 79% of the atoms' spin on two O, one O atom nearby moves 4.5 Å, into the empty site, and then has 1 O at 1.37 Å. At a charge of +3, with one unpaired electron and 92% of the atoms' spin on three O, one O atom nearby moves 3.7 Å, into the empty site, and then has 2 O at 1.35 to 1.38 Å. At a charge of −1 the defect has the trapped hole. 64% of its orbital is on one O, with 15% on one La and 13% on another O, up to 4.6 Å away. The first O's 3 bonds to La, of 2.30 Å, change by between −0.04 and +0.26 Å. The O moves 0.31 Å relative to those neighbours.", "Formation energy, not settled: 1.45 eV with the Fermi level in mid-gap (1.59 eV at the valence-band top and −3.70 eV at the conduction-band bottom), under the conditions of growth that favour the defect most, with a chemical potential, counted from the element at 0 K, of −4.85 eV for Sr, in equilibrium with O₂ gas at 1000 K and 1 bar and solid SrO from the Materials Project. Under the conditions that favour it least, it costs 4.85 eV more. Where the energy is below zero, the defect would form until it had moved the Fermi level. These energies put the crystal 72 meV per atom above its competing phases of other formulas, so it is taken as level with them, which narrows the chemical potentials' range or fixes them.", "At a charge of −1 the defect can capture an electron from the conduction-band bottom, which frees 3.81 eV. Its luminescence isn't settled, since its levels aren't, so these numbers are only for information. The atoms then move, by 2.7 amu^½ Å in mass-weighted distance, and give 1.12 eV to phonons, so the emission peaks at 2.69 eV. Of that relaxation, 0.41 eV is the correction for the cell's size, mostly for the ions' polarisation beyond it. The motion and its forces are only those within the cell. By the forces that set off that motion, the phonons' mean energy is 45 meV, and so the Huang–Rhys factor is 25. That makes the band 0.53 eV wide at half its height in the cold, and 0.63 eV at 300 K. The two states' parabolas cross 1.6 eV up, which is the classical barrier to capture without light. Any error in HSE06's gap passes into these energies.", "At a charge of +2 at least one starting structure didn't settle, or rearranged the whole cell, and is left out. At a charge of 0 or above, the vacancy's holes can bond the anions around it in many ways. So further starting structures brought those anions together, or moved one towards the empty site. The most promising new structures, if any, were also relaxed in r²SCAN, and count where it finds them clearly lower. A still lower one isn't ruled out. Much of the conduction-band bottom lies on La, whose 4f levels r²SCAN misplaces, so the defect's levels are less sure than usual.", "The remaining notes are on the crystal's structure and ground state.", "Another structure of this formula, one from the Materials Project in space group Pnma, lies 30 meV per atom below the crystal."], "on_the_method": {"known_error": "This sort of defect wasn't checked systematically, but donors' levels deeper than 0.1 eV were 0.4 eV from measured ones on average, and anion vacancies' 0.6 eV; formation energies were 0.5 eV off for Schottky and Frenkel pairs, nearly all in halides, and a like calculation of neutral oxygen vacancies was 0.8 eV off."}}, "run_times": {"this_property": ["Our DFT code, r²SCAN single point (14 atoms, 4×4×4 k-mesh): 8 s on 4 vCPUs (AMD EPYC).", "Our DFT code, HSE06 single point with band energies (14 atoms, 3×3×3 k-mesh, bands at 2 k-points): 36 s on 16 vCPUs (AMD EPYC).", "Our DFT code, r²SCAN single point with band energies (14 atoms, 4×4×4 k-mesh, bands at 4 k-points): 10 s on 4 vCPUs (AMD EPYC).", "Our DFT code, r²SCAN DFPT Γ-point phonons, permittivity and Born charges with their ground state (14 atoms, 4×4×4 k-mesh, further k-points of its own for the field's response): 31 s on 16 vCPUs (AMD EPYC).", "pydefect, finite-size charge corrections, 33 runs: 2 to 4 s each on 4 vCPUs (AMD EPYC), summing to 88 s.", "Its runs, timed or not, include those on the perfect crystal, and any on an element, but not those behind its hull of competing phases."]}}